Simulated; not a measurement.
{"formula": "InP", "crystal": "InP", "space_group": "F-43m", "property": "how much a point defect lowers the lattice thermal conductivity", "of": {"defect": "As on In's site", "site": "4a (0, 0, 0)", "charge": 0, "unpaired_electrons": 0, "guest's_distance_from_that_site_in_r²SCAN_Å": 0.0, "masses_amu": {"As": 74.9, "In": 114.8}, "1e20_per_cm3_as_percent_of_the_atoms": 0.26}, "series": ["Defects on In's site in InP, at a charge of 0, as scatterers of heat", "As on In's site in InP, at each charge, as a scatterer of heat", "As on In's site in different crystals, at a charge of 0, as a scatterer of heat"], "method": {"programs": "VASP 6.6.1 for the forces, phono3py 4.13 for three-phonon scattering and the Boltzmann equation, FourPhonon 1.3 for four-phonon scattering, and our own scripts for the sum over the three lowest branches, isotope scattering (by Tamura's formula), relaxations, force constants and T-matrix", "steps": ["The defect's spin and starting structure were taken from a separate search of ours in VASP, among several structures. By that search's energies in r²SCAN+rVV10, set against HSE06's band edges, this is its stable charge for Fermi levels from 0.85 to 1.42 eV above the valence-band top, in a gap of 1.42 eV.", "It was relaxed in r²SCAN in supercells of 64 and 216 sites, and from r²SCAN's structure in HSE06 and in PBEsol in 64, each at that method's own lattice constants. Since one k-point can distort a defect in the small supercell, r²SCAN relaxed it there with 4 symmetric ones, and the force that one alone then leaves was taken out of the other two methods' relaxations. Its distances and stretching constants are given for the large supercell in r²SCAN, and for the small one in the other two.", "In each of those, force constants were calculated for the guest and its first neighbours, and for any far-moved or spin-bearing atoms and their neighbours, by moves of ±0.02 Å, with symmetry used for equivalent atoms. In r²SCAN's small supercell that was done for the nearest 17 atoms, out to about the second neighbours, and every method takes the outer ones' part from there. HSE06 and PBEsol take the change from the small supercell to the large one from r²SCAN. Further out, to about 12 Å, the change in the force constants comes from the defect's strain and the pure crystal's third-order constants.", "Each phonon's rate of scattering is the T-matrix's, which holds to all orders for one defect in an endless crystal (after Mingo and others, 2010). It's averaged over the defect's orientations, multiplied by the concentration, and added to the phonon's other rates. A rate that is given for a frequency is a weighted mean over the phonons within about 12% of it, each scaled to it as the fourth power (or within about 20% and as the square, for the pure crystal's). So near a sharp resonance it can be far from the rate at that very frequency. Mass and bonds interfere, so their separate parts don't add up to the whole. A resonance here is a frequency at which one scattering channel's phase shift rises through an odd multiple of π/2, where that channel scatters as strongly as it can. It may be sharp or very broad, and is counted only if the shift goes on by at least 0.1π before it falls back. The shifts are found with the crystal's spectrum smoothed over about 0.2% of its highest frequency, so a resonance that needs a sharper feature of that spectrum, such as a flat band's edge, isn't counted. In 200 tests on coarser grids of frequencies and wavevectors, 96% gave the same result within 3%. In the others the lowest resonance moved by up to 60%, or was found on only one grid.", "The pure crystal was relaxed in each method, at 0 K and with no thermal expansion. HSE06's was relaxed in r²SCAN with the hybrid's change in the forces and stress added, as found in a supercell of 64 atoms.", "Its harmonic force constants come from moving each atom by ±0.02 Å, in r²SCAN in a supercell of 216 atoms. HSE06's and PBEsol's are those, plus the method's own difference from r²SCAN in 64 atoms. Each supercell has one k-point, away from Γ, and a cutoff of 420 eV. The host's In has its d shell in the PAW core. The dipoles' long-range part has VASP's Born charges in PBEsol, and the electronic permittivity in r²SCAN from our DFT code. It's multiplied by 1.01 in HSE06 and 0.87 in PBEsol, as fitted to their distant force constants.", "Its third- and fourth-order constants were fitted to the forces in small, randomly shaken supercells, in r²SCAN and in PBEsol. HSE06 has no fit of its own. It takes r²SCAN's, with the third order multiplied by 1.04, the ratio of the two methods' cubic forces in one shaken supercell.", "The conductivity is the lattice's alone, with three-phonon, four-phonon and natural isotope scattering, and is a mean over directions unless one is named. Relaxation times were summed over a mesh of 29,791 wavevectors, except in the three lowest branches, which our own script summed over 6,000 distinct ones that crowd towards Γ. There the three- and four-phonon rates are interpolated, with the three-phonon ones near Γ calculated on meshes two and four times as fine. For longer waves than were calculated, both are taken to fall as the square of the frequency. What the full solution of the Boltzmann equation adds to the relaxation times' result was taken from a mesh of 9,261 wavevectors, and the tunnelling between branches was added."], "known_error": "This method missed our pass mark against measurements at 300 K. For 11 impurities that give few free carriers, r²SCAN's added thermal resistivity is typically off by a factor of 1.6, either way, where the mark was 1.5. The worst three are off by 2.5 to 3, and the conductivity itself typically by 22%. Of 21 pairs of their samples that differ clearly, 15 are in the right order. A twelfth impurity gave no result. The change in the force constants is cut off beyond the nearest atoms, in every method alike. Against r²SCAN's own forces for a frozen sound wave, on ten dopants, that put the bonds' part of the scattering off by about 10% in the middle of the acoustic band, and by a typical factor of 1.5 (2.7 at worst) at the lowest frequencies tested, either way. Against published calculations of 12 defects, r²SCAN's added resistivity is within 40% for nine. For three shallow dopants it's about two to four times smaller than theirs, which we haven't explained."}, "results": {"r²SCAN": {"mean_conductivity_at_300_K_W_per_m_K": {"pure": 63.4, "1e17 per cm³": 62.0, "1e18 per cm³": 54.0, "1e19 per cm³": 35.4, "1e20 per cm³": 16.4, "1e21 per cm³": 5.14}, "defects_per_cm3_that_lower_it_by": {"a tenth": 5.7e+17, "half": 1.5e+19}, "with_1e20_defects_per_cm3": {"fall_at_300_K_percent": 74, "added_thermal_resistivity_at_300_K_m_K_per_kW": 45, "conductivity_at_300_K_with_part_of_the_scattering_W_per_m_K": {"the change of mass alone": 48.0, "the change of the bonds alone": 18.0}, "other_conductivities_W_per_m_K": {"at 200 K": {"pure": 114, "with_defects": 21.5}, "at 400 K": {"pure": 41.8, "with_defects": 13.4}, "at 600 K": {"pure": 23.1, "with_defects": 9.81}, "with boundaries that limit free paths to 20 nm, at 300 K": {"pure": 5.05, "with_defects": 3.5}, "with boundaries that limit free paths to 100 nm, at 300 K": {"pure": 14.2, "with_defects": 6.63}, "with boundaries that limit free paths to 1000 nm, at 300 K": {"pure": 36.9, "with_defects": 10.3}}, "below_which_half_of_the_heat_is_carried_by_relaxation_times_at_300_K": {"frequency_THz": {"pure": 1.5}, "free_path_nm": {"pure": 620}}, "mean_scattering_rates_of_phonons_at_300_K_per_ns": {"0.5 THz": {"by_the_defects": 0.76, "by_their_mass_alone": 0.0062, "by_their_bonds_alone": 0.76, "in_the_pure_crystal": 1.2}, "1 THz": {"by_the_defects": 27, "by_their_mass_alone": 0.13, "by_their_bonds_alone": 27, "in_the_pure_crystal": 5.0}, "1.5 THz": {"by_the_defects": 150, "by_their_mass_alone": 1.1, "by_their_bonds_alone": 150, "in_the_pure_crystal": 5.9}, "2 THz": {"by_the_defects": 52, "by_their_mass_alone": 8.3, "by_their_bonds_alone": 46, "in_the_pure_crystal": 20}}}, "lowest_resonance": "none up to 3.2 THz, below which over 90% of the pure crystal's heat is carried", "the_guest's_neighbours": [{"to": "4 P", "distance_Å": 2.55, "stretching_constant_eV_per_Å2": 2.7}], "In's_neighbours_in_the_pure_crystal": [{"to": "4 P", "distance_Å": 2.58, "stretching_constant_eV_per_Å2": 5.6}], "principal_stiffnesses_against_moving_that_atom_alone_eV_per_Å2": {"As": [7.1, 7.1, 7.1], "In in the pure crystal": [9.1, 9.1, 9.1]}}, "HSE06": {"mean_conductivity_at_300_K_W_per_m_K": {"pure": 70.2, "1e17 per cm³": 68.1, "1e18 per cm³": 57.7, "1e19 per cm³": 37.2, "1e20 per cm³": 16.7, "1e21 per cm³": 4.93}, "defects_per_cm3_that_lower_it_by": {"a tenth": 4.2e+17, "half": 1.2e+19}, "with_1e20_defects_per_cm3": {"fall_at_300_K_percent": 76, "added_thermal_resistivity_at_300_K_m_K_per_kW": 45, "conductivity_at_300_K_with_part_of_the_scattering_W_per_m_K": {"the change of mass alone": 53.1, "the change of the bonds alone": 18.6}, "other_conductivities_W_per_m_K": {"at 200 K": {"pure": 124, "with_defects": 21.6}, "at 400 K": {"pure": 46.4, "with_defects": 13.8}, "at 600 K": {"pure": 26.5, "with_defects": 10.2}, "with boundaries that limit free paths to 20 nm, at 300 K": {"pure": 5.17, "with_defects": 3.52}, "with boundaries that limit free paths to 100 nm, at 300 K": {"pure": 14.8, "with_defects": 6.7}, "with boundaries that limit free paths to 1000 nm, at 300 K": {"pure": 39.8, "with_defects": 10.5}}, "below_which_half_of_the_heat_is_carried_by_relaxation_times_at_300_K": {"frequency_THz": {"pure": 1.6}, "free_path_nm": {"pure": 690}}, "mean_scattering_rates_of_phonons_at_300_K_per_ns": {"0.5 THz": {"by_the_defects": 0.83, "by_their_mass_alone": 0.0055, "by_their_bonds_alone": 0.82, "in_the_pure_crystal": 1.1}, "1 THz": {"by_the_defects": 29, "by_their_mass_alone": 0.11, "by_their_bonds_alone": 29, "in_the_pure_crystal": 4.9}, "1.5 THz": {"by_the_defects": 180, "by_their_mass_alone": 0.88, "by_their_bonds_alone": 180, "in_the_pure_crystal": 4.6}, "2 THz": {"by_the_defects": 59, "by_their_mass_alone": 6.2, "by_their_bonds_alone": 55, "in_the_pure_crystal": 17}}}, "lowest_resonance": {"frequency_THz": 3.0}, "the_guest's_neighbours": [{"to": "4 P", "distance_Å": 2.54, "stretching_constant_eV_per_Å2": 3.0}], "In's_neighbours_in_the_pure_crystal": [{"to": "4 P", "distance_Å": 2.56, "stretching_constant_eV_per_Å2": 5.8}], "principal_stiffnesses_against_moving_that_atom_alone_eV_per_Å2": {"As": [7.8, 7.8, 7.8], "In in the pure crystal": [9.4, 9.4, 9.4]}}, "PBEsol": {"mean_conductivity_at_300_K_W_per_m_K": {"pure": 52.4, "1e17 per cm³": 51.6, "1e18 per cm³": 46.5, "1e19 per cm³": 31.6, "1e20 per cm³": 15.4, "1e21 per cm³": 5.49}, "defects_per_cm3_that_lower_it_by": {"a tenth": 8.4e+17, "half": 2e+19}, "with_1e20_defects_per_cm3": {"fall_at_300_K_percent": 71, "added_thermal_resistivity_at_300_K_m_K_per_kW": 46, "conductivity_at_300_K_with_part_of_the_scattering_W_per_m_K": {"the change of mass alone": 40.7, "the change of the bonds alone": 16.8}, "other_conductivities_W_per_m_K": {"at 200 K": {"pure": 97.6, "with_defects": 20.9}, "at 400 K": {"pure": 34.2, "with_defects": 12.4}, "at 600 K": {"pure": 18.5, "with_defects": 8.8}, "with boundaries that limit free paths to 20 nm, at 300 K": {"pure": 4.65, "with_defects": 3.29}, "with boundaries that limit free paths to 100 nm, at 300 K": {"pure": 12.4, "with_defects": 6.06}, "with boundaries that limit free paths to 1000 nm, at 300 K": {"pure": 30.6, "with_defects": 9.4}}, "below_which_half_of_the_heat_is_carried_by_relaxation_times_at_300_K": {"frequency_THz": {"pure": 1.4}, "free_path_nm": {"pure": 630}}, "mean_scattering_rates_of_phonons_at_300_K_per_ns": {"0.5 THz": {"by_the_defects": 0.69, "by_their_mass_alone": 0.0072, "by_their_bonds_alone": 0.68, "in_the_pure_crystal": 1.5}, "1 THz": {"by_the_defects": 26, "by_their_mass_alone": 0.16, "by_their_bonds_alone": 26, "in_the_pure_crystal": 4.5}, "1.5 THz": {"by_the_defects": 120, "by_their_mass_alone": 1.7, "by_their_bonds_alone": 110, "in_the_pure_crystal": 9.6}, "2 THz": {"by_the_defects": 51, "by_their_mass_alone": 12, "by_their_bonds_alone": 40, "in_the_pure_crystal": 27}}}, "lowest_resonance": "none up to 2.9 THz, below which over 90% of the pure crystal's heat is carried", "the_guest's_neighbours": [{"to": "4 P", "distance_Å": 2.52, "stretching_constant_eV_per_Å2": 3.2}], "In's_neighbours_in_the_pure_crystal": [{"to": "4 P", "distance_Å": 2.57, "stretching_constant_eV_per_Å2": 5.6}], "principal_stiffnesses_against_moving_that_atom_alone_eV_per_Å2": {"As": [7.4, 7.4, 7.4], "In in the pure crystal": [8.9, 8.9, 8.9]}}}, "agreement": "At 300 K, 1e20 of these defects per cm³ lower the mean conductivity by 74% in r²SCAN, 76% in HSE06 and 71% in PBEsol. So the methods agree closely on the added resistivity, whose largest value is 1.01 times the smallest. Beside that of the In that it replaces, the guest's mean stiffness is 22% lower in r²SCAN, 17% lower in HSE06 and 16% lower in PBEsol. In every method the change of the bonds alone scatters more than that of mass. The lowest resonance is at 3.0 THz in HSE06, but r²SCAN and PBEsol have none in the range that was searched.", "structure": {"host": {"cell_in_Å": {"r²SCAN": {"a": 5.947}, "HSE06": {"a": 5.922}, "PBEsol": {"a": 5.932}}, "sites_in_r²SCAN": [["In", "4a", 0.0, 0.0, 0.0], ["P", "4c", 0.25, 0.25, 0.25]], "starting_structure": "a measured one from the Crystallography Open Database"}, "the_guest's_place_in_r²SCAN_as_fractions_of_the_cell": [0.0, 0.0, 0.0], "nearby_atoms_in_r²SCAN_in_Å_from_the_guest_with_x_along_a_and_y_in_the_plane_of_a_and_b": [["As", 0.0, 0.0, 0.0], ["P", 1.47, 1.47, 1.47], ["P", -1.47, -1.47, 1.47], ["P", -1.47, 1.47, -1.47], ["P", 1.47, -1.47, -1.47], ["In", 2.97, 2.97, 0.0], ["In", -2.97, -2.97, 0.0], ["In", -2.97, 0.0, -2.97], ["In", 0.0, 2.97, -2.97], ["In", 2.97, 0.0, 2.97], ["In", 0.0, -2.97, 2.97], ["In", 2.97, -2.97, 0.0], ["In", 0.0, -2.97, -2.97], ["In", 2.97, 0.0, -2.97], ["In", -2.97, 2.97, 0.0], ["In", -2.97, 0.0, 2.97], ["In", 0.0, 2.97, 2.97]]}, "notes": {"on all the methods": ["These values are for this defect alone, spread at random, with no clusters or precipitates. The higher concentrations may be far more than the crystal can dissolve.", "Spin–orbit coupling is left out.", "In r²SCAN, the added resistivity at 1e20 per cm³ changes by 2.7% without the finest mesh of wavevectors, by relaxation times, and by 6.7% if the second neighbours' own force constants come from the strain alone.", "In the small supercell, one k-point leaves a force of up to 0.26 eV/Å in r²SCAN on the structure that was relaxed with several. So the defect feels its periodic images strongly there, and the other methods' differences from r²SCAN are less sure.", "The pure crystal's own force constants and scattering rates were calculated once beforehand, in 161 core-hours, which the runs below leave out."], "on r²SCAN": ["Left free, it lost some of the symmetry of r²SCAN's structure in the small supercell, but gained only 4 meV by that. The single k-point lacks that symmetry too and is the likely cause, so it was relaxed again with the symmetry held, and that is the structure used."], "on HSE06": ["Left free, it lost some of the symmetry of r²SCAN's structure in the small supercell, but gained under 1 meV by that. The single k-point lacks that symmetry too and is the likely cause, so it was relaxed again with the symmetry held, and that is the structure used."], "on PBEsol": ["Left free, it lost some of the symmetry of r²SCAN's structure in the small supercell, but gained under 1 meV by that. The single k-point lacks that symmetry too and is the likely cause, so it was relaxed again with the symmetry held, and that is the structure used."]}, "run_times": ["r²SCAN relaxation in VASP, 3 runs (64 to 216 atoms): 508 to 1,468 s each on 32 vCPUs (AMD EPYC).", "r²SCAN relaxation in VASP (64 atoms): 91 s on 16 vCPUs (AMD EPYC).", "r²SCAN force constants in VASP (64 atoms): 805 s on 16 vCPUs (AMD EPYC).", "the change in the force constants, and the supercell's stability, 4 runs: 2 s each on 4 vCPUs (AMD EPYC, Intel Xeon).", "r²SCAN force constants in VASP, 2 runs (216 atoms): 1,489 to 1,872 s each on 32 vCPUs (AMD EPYC).", "the change in the force constants, matched between the supercells, 3 runs: 1 s each on 4 vCPUs (Intel Xeon).", "the T-matrix, and the Boltzmann equation in phono3py, 3 runs: 286 to 463 s each on 16 vCPUs (AMD EPYC, Intel Xeon).", "the scattering's phase shifts, for any resonances, 3 runs: 77 to 102 s each on 16 vCPUs (AMD EPYC, Intel Xeon).", "HSE06 relaxation in VASP, 2 runs (64 atoms): 299 to 429 s each on 16 vCPUs (AMD EPYC).", "HSE06 force constants in VASP (64 atoms): 1,718 s on 16 vCPUs (AMD EPYC).", "PBEsol relaxation in VASP, 2 runs (64 atoms): 58 to 146 s each on 16 vCPUs (AMD EPYC).", "PBEsol force constants in VASP (64 atoms): 244 s on 16 vCPUs (AMD EPYC)."]}